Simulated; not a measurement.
{"formula": "C12H8N2NaO8P", "space_group": "P-1", "property": "Bader charges", "method": {"name": "r²SCAN+rVV10, with Bader's analysis of the density", "program": "our DFT code", "known_error": "In our tests on over 100 crystals, our DFT code's and VASP's mean charges of an element differed by 0.01 e in the median, and by about 0.3 e at most, in perchlorates, where our DFT code's match a calculation with all the electrons."}, "notes": ["Sites are numbered by element in the order of the structure's list, and are given only where an element's atoms differ by 0.05 e or more.", "A Bader charge is not an oxidation state: in a salt it's usually smaller, and in an alloy it also counts how the atoms share the space.", "Our own script averages the atoms' charges, and gives any maximum of the density on a bond between two like atoms of a non-metal or metalloid to those atoms.", "The remaining notes are on the crystal's structure and ground state.", "The gap in r²SCAN+rVV10 is typically 20 to 30% too narrow, by our tests."], "values": {"mean_charges_e": {"Na": 0.9, "C": 0.14, "P": 3.82, "O": -0.99, "N": 0.32, "H": 0.12}, "charges_of_unlike_sites_e": {"C1": -0.01, "C2": 0.53, "C3": -0.01, "C4": 0.25, "C5": 0.02, "C6": 0.02, "C7": 0.02, "C8": 0.52, "C9": 0.01, "C10": 0.01, "C11": 0.26, "C12": 0.01, "O1": -1.38, "O2": -1.55, "O3": -0.52, "O4": -1.38, "O5": -0.5, "O6": -0.53, "O7": -1.55, "O8": -0.5}, "mean_basin_volumes_Å3": {"Na": 8.6, "C": 10.0, "P": 3.0, "O": 16.4, "N": 7.2, "H": 5.4}}, "structure": {"cell": {"a": 6.927, "b": 9.753, "c": 11.095, "alpha": 103.9, "beta": 106.55, "gamma": 106.21}, "sites": [["Na", "2i", 0.2433, 0.0916, 0.1086], ["C", "2i", 0.0061, 0.4217, 0.8445], ["C", "2i", 0.0171, 0.4305, 0.2994], ["C", "2i", 0.06, 0.5621, 0.8291], ["C", "2i", 0.1235, 0.7091, 0.267], ["C", "2i", 0.1454, 0.5633, 0.411], ["C", "2i", 0.1991, 0.7037, 0.3955], ["C", "2i", 0.252, 0.1558, 0.6024], ["C", "2i", 0.2847, 0.1022, 0.7099], ["C", "2i", 0.3407, 0.3093, 0.6249], ["C", "2i", 0.4098, 0.2028, 0.8414], ["C", "2i", 0.4626, 0.4089, 0.7563], ["C", "2i", 0.4977, 0.3564, 0.8636], ["P", "2i", 0.192, 0.8675, 0.7911], ["O", "2i", 0.0232, 0.7024, 0.6768], ["O", "2i", 0.0845, 0.9282, 0.8774], ["O", "2i", 0.1434, 0.8483, 0.1282], ["O", "2i", 0.1908, 0.9499, 0.6785], ["O", "2i", 0.2917, 0.9707, 0.3422], ["O", "2i", 0.3278, 0.3457, 0.1001], ["O", "2i", 0.4067, 0.8601, 0.851], ["O", "2i", 0.4626, 0.3833, 0.312], ["N", "2i", 0.1894, 0.8518, 0.2452], ["N", "2i", 0.4379, 0.4308, 0.2177], ["H", "2i", 0.062, 0.4107, 0.9419], ["H", "2i", 0.1567, 0.6651, 0.9155], ["H", "2i", 0.1606, 0.0756, 0.5015], ["H", "2i", 0.2063, 0.5546, 0.509], ["H", "2i", 0.3013, 0.807, 0.4806], ["H", "2i", 0.3187, 0.3511, 0.542], ["H", "2i", 0.4059, 0.5639, 0.0358], ["H", "2i", 0.4415, 0.1622, 0.925]], "relaxed_in": "r²SCAN+rVV10", "starting_structure": "a measured one from the Crystallography Open Database"}, "ground_state": {"method": "r²SCAN+rVV10", "program": "our DFT code", "energy_above_hull_meV_per_atom": 414, "magnetic_order": "none"}, "run_times": {"this_property": ["Our DFT code, r²SCAN+rVV10 single point with Bader charges (64 atoms, 72 k-points): 63 s on 16 vCPUs (AMD EPYC)."]}}